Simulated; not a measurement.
{"formula": "AuSc4N3", "space_group": "P6_3/mmc", "property": "magnetic ground state among collinear orders", "method": {"name": "r²SCAN", "program": "dft", "known_error": "On metals with no moment on V to Ni or in an f shell in our tests, it told rightly whether a magnet has a net moment or is an antiferromagnet in 4 of 7, gave moments to 7 of 18 that have no magnetic order, and made weak magnets' moments several times too large. Its competing phases and elements may have used any of our builds. Put on one zero, their energies agreed within 0.13 meV per atom in nine of ten, but about one magnetic run in fifty ended in another state."}, "notes": ["The moments are spins alone, and a site's is that within a sphere whose radius is about 0.4 of its atom's shortest bond.", "A label such as Sc1 counts that element's sites, in the structure's order.", "The values with spin–orbit coupling rest on a further run, with no atom moved and the spins started along c. All the others leave it out."], "caution": "Some of these results are doubtful; see the notes after them.", "structure": {"cell": {"a": 3.206, "c": 24.328}, "sites": [["Au", "2c", "1/3", "2/3", 0.25], ["Sc", "4e", 0, 0, 0.1564], ["Sc", "4f", "1/3", "2/3", 0.0518], ["N", "2a", 0, 0, 0], ["N", "4f", "1/3", "2/3", 0.6085]], "relaxed_in": "r²SCAN", "starting_structure": "a calculated one from the Open Quantum Materials Database"}, "values": {"magnetic_order": "ferromagnetic", "kind_of_order_is_decided_in_this_method": false, "net_moment_μB_per_formula_unit": 0.76, "magnetisation_T": 0.082, "site_moments_μB": {"Au": 0.05, "Sc1": 0.1}, "spin_polarisation_at_fermi_level_percent": -34, "with_spin_orbit": {"net_spin_moment_μB_per_formula_unit": 0.57}, "without_it_on_the_same_k_points": {"net_spin_moment_μB_per_formula_unit": 0.61}, "list_of_orders": [{"order": "parallel spins", "energy_meV_per_magnetic_atom": 0}, {"order": "no moments", "energy_meV_per_magnetic_atom": 11.3}]}, "ground_state": {"method": "r²SCAN", "program": "dft", "energy_above_hull_meV_per_atom": 83}, "notes_on_the_results": {"notes": ["By their coarse meshes of k-points, the list's energies can be several meV off.", "The polarisation is averaged over about 0.1 eV, and is negative since it favours the minority spin.", "The magnetic order is undecided, since a rougher run with opposed spins, which are slight within the atomic spheres, ended near or below parallel spins and wasn't followed up. The values are for the lowest of the other states. DFT often gives a metal weak moments that the real one lacks, so this one's may not be real.", "No state is clearly lower than this one, of those found from seven collinear starts. The list's distances and energies, per magnetic atom, are from rougher runs with fewer k-points, on the structure relaxed from parallel spins. With the two compared states relaxed and with the full k-points, the best other state lies 13.3 meV per magnetic atom higher. One rougher run, whose opposed spins are slight within the atomic spheres, ended level with parallel spins, and isn't counted among the other states. So parallel spins may lead by less or not at all. The atoms that count as magnetic here are all of the Au and half of the Sc."]}}